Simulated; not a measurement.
{"title": "Selective deposition: binding and first reactions of benzaldehyde on methylated amorphous SiO₂ (a model of SiOCH), with 2.8 Si–CH₃ and 1.4 OH per nm²", "notation": "A star marks what is bound to the surface. ·H marks a molecule or ligand that has taken up a hydrogen.", "series": [{"series": "Selective deposition: benzaldehyde on each surface", "what_changes": "the surface"}, {"series": "Selective deposition: each inhibitor on methylated amorphous SiO₂ (a model of SiOCH), with 2.8 Si–CH₃ and 1.4 OH per nm²", "what_changes": "the inhibitor"}], "method": {"slab": "The slab was cut from a glass that the learned potential PET-MAD-S 1.6 quenched from the melt, and that r²SCAN+rVV10 relaxed to zero stress. Its lower part is held, and the cut bonds there are capped with H or OH. That potential chose which silanols to condense, and CH₃ then took the place of four of the six OH that were left. One OH lies in the open, and the other is sheltered, on a Si that also bears a CH₃. r²SCAN+rVV10 relaxed that, and found none of a learned potential's annealed forms lower. For this record DFT relaxed all but the 34 held atoms of the slab's 109 (Si₂₉C₄H₂₀O₅₆), in a periodic cell of 12.05 by 12.04 Å at 91° (1.45 nm²) that is 32.5 Å high.", "dft": "Plane-wave PAW DFT, with a cutoff of 540 eV (around which the plane waves fade out), the Γ point alone, Gaussian smearing of 0.01 eV and a dipole correction. Each gas is one molecule in a box, at the same cutoff. Structures were converged on r²SCAN+rVV10's own forces, to 0.03 eV/Å unless a doubt says otherwise, by our optimiser, in which a learned potential only chooses the next point. Each energy is then a single point with a search for lower electronic states, magnetic ones included. The values in HSE06-D3(BJ), optB88-vdW, rev-vdW-DF2 and ωB97M-V are such single points on r²SCAN+rVV10's structures, and not those methods' own minima or saddles.", "search_for_poses": "Poses of the whole molecule were proposed by the learned potential PET-MAD-S 1.6.0 and another learned potential, from 240 starts and by brief heating. DFT relaxed 7 of the lowest. The bound state is the lowest that stayed whole, of those and of the reactions' own starts, and a lower one may exist.", "search_for_reactions": "The sorts of reaction were chosen by rule, from the molecule's groups and the face's sites. Each was searched with the potential PET-MAD (PET-MAD-S 1.6, learned from r²SCAN without spin), with D3(BJ) added, from many docked starts at a few sites of each kind and from the lowest poses, by climbing from half-made bonds and by driving them. A second search with a learned potential proposed further paths. DFT followed the likeliest paths of the likeliest sorts, going by their tops and by how firmly their products are held. A product is its own path's, and a lower one may lie at another site. A saddle has a negative curvature in DFT, and was followed down on both sides. No barrier was searched for between the gas, the bound state and a path's own start. A lower path, or another reaction altogether, may exist.", "warnings": "The optimiser's points go through the program's interface for dynamics, which can warn of a trajectory's energy whenever the search jumps to an unrelated structure. A real change of electronic state at a given structure shows against its single point, and is then listed as a doubt.", "states": "All of these are r²SCAN+rVV10's, unless a key names another method. An atom's number is its place in the cell, and a bonded neighbour is any atom within about 1.3 times the sum of the covalent radii, which at a saddle can be a mere contact. Energies count from the surface before the step, with any arriving gas far away. An imaginary wavenumber is from DFT's curvature along a direction that the optimiser's model gave, so its size is a lower limit. A slab's gap and edges are those of the whole thin slab at its k-points, surface states and underside included, so they aren't the material's own. Where a molecule has no bound empty level, its LUMO is a state of its box. The dipole is the whole cell's, and is positive where its positive end is on top. Lists of vibrations hold the other atoms still, and so can give a smaller imaginary one. Positions are those of the molecule and the atoms that hold it, with the vacuum along +z."}, "known_errors": ["This method's transition states missed our check against measurements: r²SCAN+rVV10 put 18 of 19, mostly of small molecules on silicon and metals, lower against the gas than experiments do, and was off by 0.38 eV on average (76% of their mean size, or 3.7 decades in a rate at 250 °C), and rev-vdW-DF2 by 0.30 eV (59%). A second check judged r²SCAN+rVV10's mean errors by pass marks that we fixed beforehand. Its measurements are mostly of small molecules, and its desorptions mostly of weakly bound ones, near 200 K. The 55 free-energy barriers to desorption from metals were 22% off, mostly too high, which passes, but is no better than guessing one value for all (rev-vdW-DF2 was 30% off, mostly too low, and misses). Without Au and Ag r²SCAN+rVV10's error is 32%, which would miss. The 31 on bare oxides and graphite were 18% off, which passes (rev-vdW-DF2 was 29% off, and misses). The 20 prefactors of desorption were 1.5 decades off, mostly too high, which only just passes, but is no better than guessing one value for all. The 16 free-energy barriers to a first reaction on metals were 26% off, mostly too low, which misses (rev-vdW-DF2 was 26% off, mostly too low, and misses). The 14 free-energy barriers to a layer's decomposition on metals were 51% off, mostly too high, which misses, and is no better than guessing one value for all (rev-vdW-DF2 was 50% off, and misses). The worst was four times too high, in a perfect layer that left its fragments no free site, and 3 more layers gave no value. The 10 chances that a precursor reacts at a collision were 4.2 decades off, too high in 8, which misses, and is no better than guessing one value for all (rev-vdW-DF2 was 4.0 decades off, too high in 8, and misses). About half of those references are our estimates from the dose that saturates a face, whereas the calculation is for its best site. The 12 chances that H₂ or CH₄ reacts at a collision with a metal were 1.6 decades off, too high in 12, which passes (rev-vdW-DF2 was 1.0 decades off, too high in 10, and passes). The 43 full layers' densities were 27% off, which misses. On metals the outcome was right for 42 of 43 molecules that react on heating, and 18 of 27 that leave whole, which misses. Another 5 of its slowest cases hadn't ended. No rate was checked for a precursor of Mo, Ru or Hf, on a native oxide, or for any precursor on a layer.", "In r²SCAN+rVV10, 39 bound states moved by 0.02 eV on average (1% of the binding), and by 0.2 eV at most. The tops of 34 fastest reactions moved by 0.11 eV (11% of the barrier): four were lower by 0.1 to 0.5 eV, and three were higher, the worst by 0.8 and 1.2 eV. Once a slower reaction's top fell by 0.5 eV, which made it the fastest. Both searches share their potentials and their rules for sites, so they can miss the same path.", "Outside the rates, energies are electronic ones, extrapolated to no smearing, with no zero-point, thermal or entropy terms and no spin–orbit coupling. They hold for this slab and coverage, and the slab's size wasn't varied for this case.", "The face is one ideal slab, without steps, defects or impurities other than any that its description names, and it carries one such molecule in each cell.", "These are calculated steps on ideal slabs, and no forecast of whether or where a film grows, even where the methods agree. A rule that we built on such steps called 22 of 50 published cases of selective deposition rightly (44%), where always saying “no selectivity” gets 25.", "The SiOCH slab may not be in its lowest form. "], "doubts": ["This is one patch of 1.5 nm² of one glass, whose sites differ from each other and from other patches'. It has strained small rings, and hollows about 5 Å deep. Its methyls are all on top, where a real low-k film also has them inside, and often pores.", "Some of these results are doubtful; see the notes after them."], "binding": {"value": {"quantity": "adsorption energy, which is negative where it binds. With its sign turned it's the barrier to desorption, if none lies in the way of adsorption", "eV": {"r²SCAN+rVV10": -0.85, "HSE06-D3(BJ)": -0.92, "optB88-vdW": -1.01, "rev-vdW-DF2": -0.78, "ωB97M-V": -0.89}, "agreement": "The slab's 5 methods with dispersion agree on the sign, and span 0.23 eV, or 27% of r²SCAN+rVV10's value."}, "relaxed_poses_above_the_lowest_in_r²SCAN+rVV10_eV": "0.00 (it reacted), 0.00 (it reacted), 0.02 (it reacted), 1.01, 1.01, 1.03, 1.04. These are the relaxations' own energies, before any search for a lower magnetic state.", "held_by": "1 hydrogen bond between its O and the face's H", "shortest_distances_Å": {"its O to the face's H": 1.79}, "states": {"the surface alone": {"bonded_neighbours_Å": {"O106": "H107 0.96, Si71 1.62", "H107": "O106 0.96"}, "bader_charges_e": {"O106": -1.43, "H107": 0.61}, "gap_eV": {"r²SCAN+rVV10": 6.29, "HSE06-D3(BJ)": 7.33}, "band_edges_from_the_vacuum_eV": {"r²SCAN+rVV10": {"highest_filled": -7.73, "lowest_empty": -1.43}, "HSE06-D3(BJ)": {"highest_filled": -8.57, "lowest_empty": -1.24}}, "dipole_e_Å": -0.13}, "the free molecule": {"bonded_neighbours_Å": {"O110": "C111 1.21"}, "bader_charges_e": {"O110": -1.16}, "homo_lumo_gap_eV": {"r²SCAN+rVV10": 3.49, "HSE06-D3(BJ)": 4.82}}, "the bound molecule": {"bonded_neighbours_Å": {"O106": "H107 0.97, Si71 1.61", "H107": "O106 0.97", "O110": "C111 1.22"}, "bader_charges_e": {"O106": -1.48, "H107": 0.65, "O110": -1.19, "sum over the atoms from the gas": 0.03}, "gap_eV": {"r²SCAN+rVV10": 3.69, "HSE06-D3(BJ)": 4.89}, "dipole_e_Å": 0.1}}, "vibrations": {"method": "r²SCAN+rVV10, harmonic, with imaginary wavenumbers written as negative", "moving_atoms": "C7H7O", "zero_point_energy_less_the_reactants_eV": 0.05, "wavenumbers_per_cm": [3450, 3188, 3183, 3173, 3161, 3143, 2943, 1716, 1631, 1613, 1519, 1484, 1425, 1376, 1340, 1238, 1191, 1187, 1105, 1047, 1030, 1019, 1018, 999, 968, 945, 866, 849, 766, 706, 664, 627, 622, 470, 434, 412, 267, 244, 158, 112, 82, 60, 55, 37, 21]}, "positions_Å": "Si71 10.32 0.71 14.53; O106 11.10 0.92 15.92; H107 12.08 0.86 15.92; O110 13.82 0.90 15.56; C111 14.66 1.78 15.42; C112 14.80 2.94 16.31; C113 14.18 2.96 17.57; C114 14.32 4.07 18.38; C115 15.04 5.17 17.94; C116 15.64 5.16 16.68; C117 15.54 4.04 15.88; H118 15.38 1.74 14.58; H119 13.60 2.10 17.88; H120 13.85 4.08 19.36; H121 15.13 6.05 18.57; H122 16.19 6.03 16.34; H123 16.01 4.01 14.90"}, "reactions": [{"sort": "addition of the face's O–H across its C=O bond", "equation": "O–H* + benzaldehyde → O–(benzaldehyde·H)*", "reacting_bonds": {"where_the_path's_search_began": "at an OH bonded to one Si, with that group's own hydrogen", "bonds_to_form": ["H107–O110", "C111–O106"], "bonds_to_break": ["O106–H107"]}, "outcome": "One saddle was found on the path.", "clusters": "A value “on a cluster” is the slab's in ωB97M-V, plus the named method's less ωB97M-V's on C7H10O2Si, which is cut from each structure around the reacting atoms, with H on its 3 cut bonds. A gas is its own cluster. Those runs are the DFT code's, all-electron and scalar-relativistic, with the functionals in x2c-TZVPPall with added diffuse functions, and with no counterpoise correction. CCSD(T) is on restricted Hartree–Fock orbitals, with a frozen core and frozen natural orbitals, in x2c-TZVPPall, and MP2 adds the step to x2c-QZVPPall with diffuse functions, without extrapolating. Whatever the cluster leaves out, such as most of a molecule's binding by dispersion, stays the hybrid's. As a test of the cut, the change from r²SCAN+rVV10 to ωB97M-V in the barrier differs by 0.07 eV between cluster and slab, or 5% of that value.", "values": [{"quantity": "barrier, from the bound molecule to the highest saddle", "eV": {"r²SCAN+rVV10": 1.57, "HSE06-D3(BJ)": 1.65, "optB88-vdW": 1.47, "rev-vdW-DF2": 1.45, "ωB97M-V": 1.74}, "agreement": "The slab's 5 methods with dispersion span 0.29 eV, or 18% of r²SCAN+rVV10's value."}, {"quantity": "energy of the highest saddle, from the reactants apart", "eV": {"r²SCAN+rVV10": 0.72, "CCSD(T) on a cluster": 0.92, "HSE06-D3(BJ)": 0.74, "optB88-vdW": 0.46, "rev-vdW-DF2": 0.67, "ωB97M-V": 0.85}, "agreement": "The slab's 5 methods with dispersion agree on the sign, and span 0.39 eV, or 54% of r²SCAN+rVV10's value."}, {"quantity": "reaction energy with all the products on the surface, from the reactants apart", "eV": {"r²SCAN+rVV10": -0.59, "CCSD(T) on a cluster": -0.64, "HSE06-D3(BJ)": -0.72, "optB88-vdW": -0.65, "rev-vdW-DF2": -0.49, "ωB97M-V": -0.67}, "agreement": "The slab's 5 methods with dispersion agree on the sign, and span 0.23 eV, or 39% of r²SCAN+rVV10's value."}], "states": [{"state": "the path's start", "is": "a minimum", "energy_eV": -0.85, "lengths_Å": {"H107–O110": 1.82, "C111–O106": 3.74, "O106–H107": 0.97}, "bonded_neighbours_Å": {"O106": "H107 0.97, Si71 1.61", "H107": "O106 0.97", "O110": "C111 1.22", "C111": "H118 1.11, O110 1.22, C112 1.46"}, "bader_charges_e": {"O106": -1.48, "H107": 0.65, "O110": -1.19, "C111": 1.03, "sum over the atoms from the gas": 0.03}, "gap_eV": {"r²SCAN+rVV10": 3.69, "HSE06-D3(BJ)": 4.9}, "dipole_e_Å": 0.05}, {"state": "the saddle", "is": "a saddle", "energy_eV": 0.72, "lengths_Å": {"H107–O110": 1.0, "C111–O106": 2.19, "O106–H107": 1.76}, "angles_deg": {"O106–H107–O110": 116, "H107–O106–C111": 52}, "imaginary_wavenumber_per_cm": 258, "bonded_neighbours_Å": {"O106": "Si71 1.58", "H107": "O110 1.00", "O110": "H107 1.00, C111 1.30", "C111": "H118 1.08, O110 1.30, C112 1.43"}, "bader_charges_e": {"O106": -1.49, "H107": 0.66, "O110": -1.19, "C111": 0.85, "sum over the atoms from the gas": 0.08}, "gap_eV": {"r²SCAN+rVV10": 2.74, "HSE06-D3(BJ)": 3.8}, "dipole_e_Å": 0.17}, {"state": "the path's end", "is": "a minimum", "energy_eV": -0.59, "lengths_Å": {"H107–O110": 0.96, "C111–O106": 1.44, "O106–H107": 2.53}, "bonded_neighbours_Å": {"O106": "C111 1.44, Si71 1.62", "H107": "O110 0.96", "O110": "H107 0.96, C111 1.39", "C111": "H118 1.10, O110 1.39, O106 1.44, C112 1.50"}, "bader_charges_e": {"O106": -1.41, "H107": 0.57, "O110": -1.12, "C111": 1.08, "sum over the atoms from the gas": 0.02}, "gap_eV": {"r²SCAN+rVV10": 4.98, "HSE06-D3(BJ)": 5.63}, "dipole_e_Å": -0.25}], "vibrations_at_its_top": {"method": "r²SCAN+rVV10, harmonic, with imaginary wavenumbers written as negative", "moving_atoms": "C7H7O2", "zero_point_energy_less_the_reactants_eV": 0.06, "wavenumbers_per_cm": [3236, 3210, 3199, 3182, 3175, 3171, 3161, 1635, 1612, 1539, 1515, 1477, 1390, 1365, 1345, 1273, 1231, 1196, 1190, 1111, 1043, 1024, 1019, 1001, 982, 956, 856, 851, 804, 774, 690, 664, 628, 611, 509, 437, 401, 343, 281, 244, 212, 160, 84, 74, 47, 38, 29, -259]}, "positions_Å": {"the saddle": "Si71 10.38 0.71 14.57; O106 11.26 0.85 15.88; H107 12.03 -0.03 17.19; O110 12.89 0.36 17.53; C111 13.37 0.88 16.44; C112 14.14 2.09 16.53; C113 14.14 2.86 17.70; C114 14.91 4.01 17.75; C115 15.65 4.41 16.64; C116 15.64 3.65 15.47; C117 14.89 2.49 15.41; H118 13.40 0.30 15.53; H119 13.54 2.54 18.54; H120 14.92 4.61 18.65; H121 16.23 5.32 16.68; H122 16.22 3.96 14.61; H123 14.89 1.88 14.52", "the path's end": "Si71 10.31 0.71 14.51; O106 11.15 0.87 15.89; H107 11.96 -1.36 16.76; O110 12.44 -0.60 17.10; C111 12.48 0.38 16.12; C112 13.36 1.51 16.58; C113 13.21 2.04 17.86; C114 14.03 3.08 18.28; C115 14.99 3.61 17.42; C116 15.13 3.09 16.14; C117 14.32 2.04 15.73; H118 12.87 -0.02 15.17; H119 12.46 1.63 18.53; H120 13.92 3.49 19.27; H121 15.62 4.42 17.75; H122 15.88 3.49 15.46; H123 14.45 1.62 14.74"}}, {"sort": "a reaction in which the face's Si–C bond parts", "equation": "benzaldehyde → C₇H₆O(CH₃)*, with what it took from the face in brackets", "reacting_bonds": {"where_the_path's_search_began": "as in a pose that reacted while it was relaxed", "bonds_to_form": ["O110–Si79", "C111–C90"], "bonds_to_break": ["Si79–C90"]}, "outcome": "One saddle was found on the path.", "values": [{"quantity": "barrier, from the bound molecule to the highest saddle", "eV": {"r²SCAN+rVV10": 2.91, "HSE06-D3(BJ)": 3.11, "optB88-vdW": 3.03, "rev-vdW-DF2": 2.84, "ωB97M-V": 3.17}, "agreement": "The slab's 5 methods with dispersion span 0.33 eV, or 11% of r²SCAN+rVV10's value."}, {"quantity": "energy of the highest saddle, from the reactants apart", "eV": {"r²SCAN+rVV10": 2.06, "HSE06-D3(BJ)": 2.19, "optB88-vdW": 2.02, "rev-vdW-DF2": 2.06, "ωB97M-V": 2.28}, "agreement": "The slab's 5 methods with dispersion agree on the sign, and span 0.26 eV, or 13% of r²SCAN+rVV10's value."}, {"quantity": "reaction energy with all the products on the surface, from the reactants apart", "eV": {"r²SCAN+rVV10": -1.71, "HSE06-D3(BJ)": -1.76, "optB88-vdW": -1.64, "rev-vdW-DF2": -1.51, "ωB97M-V": -1.8}, "agreement": "The slab's 5 methods with dispersion agree on the sign, and span 0.29 eV, or 17% of r²SCAN+rVV10's value."}], "notes": ["Where two minima follow each other on the path, the saddle between them wasn't located. They can differ in conformation or in bonding."], "states": [{"state": "the saddle", "is": "a saddle", "energy_eV": 2.07, "lengths_Å": {"O110–Si79": 1.81, "C111–C90": 2.1, "Si79–C90": 2.19}, "angles_deg": {"C90–Si79–O110": 71, "Si79–C90–C111": 80}, "imaginary_wavenumber_per_cm": 725, "bonded_neighbours_Å": {"Si79": "O70 1.65, O80 1.66, O68 1.72, O110 1.81, C90 2.19", "C90": "H92 1.08, H93 1.08, H91 1.09, Si79 2.19", "O110": "C111 1.31, Si79 1.81", "C111": "H118 1.09, O110 1.31, C112 1.46"}, "bader_charges_e": {"Si79": 3.21, "C90": -0.51, "O110": -1.37, "C111": 0.76, "sum over the atoms from the gas": -0.46}, "gap_eV": {"r²SCAN+rVV10": 3.34, "HSE06-D3(BJ)": 4.05}, "dipole_e_Å": 0.24}, {"state": "the path's end", "is": "a minimum", "energy_eV": -1.71, "lengths_Å": {"O110–Si79": 1.6, "C111–C90": 1.52, "Si79–C90": 3.91}, "bonded_neighbours_Å": {"Si79": "O110 1.60, O70 1.61, O80 1.64, O68 1.66", "C90": "H91 1.09, H92 1.09, H93 1.09, C111 1.52", "O110": "C111 1.42, Si79 1.60", "C111": "H118 1.09, O110 1.42, C112 1.51, C90 1.52"}, "bader_charges_e": {"Si79": 3.34, "C90": 0.05, "O110": -1.45, "C111": 0.56, "sum over the atoms from the gas": -0.87}, "gap_eV": {"r²SCAN+rVV10": 4.73, "HSE06-D3(BJ)": 5.37}, "dipole_e_Å": -0.2}]}], "rates": {"about": "Rates are by transition-state theory, from each named method's energies on r²SCAN+rVV10's structures, with a value for each temperature. The spread is the range of the methods' logarithms. rev-vdW-DF2 and optB88-vdW are close kin, so their agreement shows little. Gases are ideal, with their translation, rigid rotation, symmetry number and spin. Calculated vibrations are r²SCAN+rVV10's harmonic ones, of the whole molecule and of the surface's light atoms that it engages. A small imaginary one counts as real, and any under 50 cm⁻¹ is raised to that. Estimated vibrations come from a rule of ours, which turns a gas's rigid motions into soft vibrations and is fitted to calculated ones, so their prefactors are only typical ones. On 919 calculated states, most of them outside that fit, it misses the free energy's thermal part by 12% on average (about 13-fold in a rate at 280 °C), and by far more with bulky ligands, so it's shifted to match a like calculated state where there is one. Every site is taken to cover 0.2 nm², to match the calculated one, to ignore its neighbours and to trap each molecule that strikes it while it's empty. Desorption follows from that by detailed balance. “At once” marks a constant over kT/h, about 10¹³ s⁻¹, where this theory fails and no spread is given. A reaction's rate is how fast an unreacted site is converted for good, if that were its only reaction. A product can fall back until its by-product leaves, or until a further step uses it up, which is assumed to take a second. Only the time that a site spends unreacted is counted, so a rate can exceed that step's. The rate includes the wait for a molecule, so it can't exceed the collisions, and methods that all reach that limit may still differ on the barrier. Tunnelling, other conformers and a weakly bound molecule's free gliding are left out, so the spread isn't the whole error. These are single steps on an ideal face, and not rates of growth.", "celsius": [150, 250, 350, 450], "gas_pressure_Pa": 10, "log10_collisions_with_a_site_per_second": [4.4, 4.3, 4.3, 4.3], "the_whole_molecule": {"vibrations": "calculated", "entropy_of_adsorption_J_per_mol_K_at_250_C_and_1_bar": -181, "desorption": {"log10_prefactor_per_second_at_250_C": 17.6, "arrhenius_activation_energy_eV_at_250_C": {"r²SCAN+rVV10": 0.73, "rev-vdW-DF2": 0.67, "optB88-vdW": 0.9, "HSE06-D3(BJ)": 0.8, "ωB97M-V": 0.78}, "log10_rate_constant_per_second": {"r²SCAN+rVV10": [8.8, 10.5, 11.7, 12.4], "rev-vdW-DF2": [9.6, 11.2, 12.2, 12.9], "optB88-vdW": [6.9, 8.9, 10.3, 11.3], "HSE06-D3(BJ)": [8.0, 9.9, 11.1, 11.9], "ωB97M-V": [8.3, 10.1, 11.3, 12.1], "spread": [2.7, 2.3, 1.9, 1.6]}}, "log10_share_of_sites_taken_if_it_did_not_react": {"r²SCAN+rVV10": [-4.5, -6.2, -7.3, -8.2], "rev-vdW-DF2": [-5.2, -6.8, -7.9, -8.6], "optB88-vdW": [-2.5, -4.6, -6.0, -7.0], "HSE06-D3(BJ)": [-3.6, -5.5, -6.8, -7.7], "ωB97M-V": [-3.9, -5.8, -7.0, -7.9], "spread": [2.7, 2.2, 1.9, 1.6]}}, "reactions": [{"equation": "O–H* + benzaldehyde → O–(benzaldehyde·H)*", "note": "By r²SCAN+rVV10 at 250 °C its product mostly falls back, so its rate rests on the assumed further step, and would be higher if that is quicker.", "vibrations": "calculated", "over_its_transition_state_from_the_bound_molecule": {"log10_prefactor_per_second_at_250_C": 12.2, "arrhenius_activation_energy_eV_at_250_C": {"r²SCAN+rVV10": 1.57, "rev-vdW-DF2": 1.46, "optB88-vdW": 1.47, "HSE06-D3(BJ)": 1.66, "ωB97M-V": 1.74}, "log10_rate_constant_per_second": {"r²SCAN+rVV10": [-6.6, -3.0, -0.6, 1.2], "rev-vdW-DF2": [-5.2, -1.9, 0.4, 2.0], "optB88-vdW": [-5.4, -2.0, 0.3, 1.9], "HSE06-D3(BJ)": [-7.6, -3.8, -1.2, 0.6], "ωB97M-V": [-8.6, -4.6, -1.9, 0.0], "spread": [3.4, 2.7, 2.3, 2.0]}}, "log10_reverse_rate_constant_per_second": {"r²SCAN+rVV10": [-2.2, 0.7, 2.7, 4.2], "rev-vdW-DF2": [-0.3, 2.2, 4.0, 5.2], "optB88-vdW": [0.3, 2.8, 4.4, 5.6], "HSE06-D3(BJ)": [-3.8, -0.6, 1.6, 3.2], "ωB97M-V": [-4.7, -1.3, 1.0, 2.7], "spread": [5.0, 4.1, 3.4, 2.9]}, "log10_rate_of_first_reaching_its_product_per_site_per_second": {"r²SCAN+rVV10": [-11.0, -9.2, -7.9, -7.0], "rev-vdW-DF2": [-10.4, -8.7, -7.5, -6.6], "optB88-vdW": [-7.8, -6.6, -5.7, -5.1], "HSE06-D3(BJ)": [-11.2, -9.3, -8.0, -7.0], "ωB97M-V": [-12.5, -10.4, -8.9, -7.8], "spread": [4.7, 3.8, 3.2, 2.7]}, "log10_rate_per_site_per_second_if_it_were_the_only_reaction": {"r²SCAN+rVV10": [-11.0, -10.0, -10.6, -11.1], "rev-vdW-DF2": [-10.6, -10.9, -11.4, -11.8], "optB88-vdW": [-8.3, -9.4, -10.2, -10.7], "HSE06-D3(BJ)": [-11.2, -9.4, -9.6, -10.2], "ωB97M-V": [-12.5, -10.4, -10.0, -10.5], "spread": [4.2, 1.5, 1.8, 1.6]}}, {"equation": "benzaldehyde → C₇H₆O(CH₃)*, with what it took from the face in brackets", "vibrations": "calculated and estimated", "over_its_transition_state_from_the_bound_molecule": {"log10_prefactor_per_second_at_250_C": 12.2, "log10_rate_constant_per_second": {"r²SCAN+rVV10": [-22.6, -15.9, -11.4, -8.1], "rev-vdW-DF2": [-21.7, -15.2, -10.8, -7.6], "optB88-vdW": [-24.0, -17.1, -12.4, -9.0], "HSE06-D3(BJ)": [-24.9, -17.8, -13.0, -9.5], "ωB97M-V": [-25.7, -18.4, -13.5, -10.0], "spread": [4.0, 3.2, 2.7, 2.4]}}, "log10_rate_per_site_per_second_if_it_were_the_only_reaction": {"r²SCAN+rVV10": [-27.0, -22.1, -18.7, -16.3], "rev-vdW-DF2": [-26.9, -22.0, -18.7, -16.3], "optB88-vdW": [-26.5, -21.7, -18.4, -16.0], "HSE06-D3(BJ)": [-28.5, -23.3, -19.8, -17.2], "ωB97M-V": [-29.6, -24.2, -20.5, -17.8], "spread": [3.1, 2.5, 2.1, 1.8]}}]}, "notes_on_the_results": {"doubts": ["The search for poses also met a reacted state (benzaldehyde → C₇H₆O(CH₃)*, with what it took from the face in brackets) at about -1.9 eV in r²SCAN+rVV10, below the bound molecule and every product on the surface that is given. No path to it is given, so the molecule may be held more firmly than these values and rates suggest."]}, "run_times": ["placing of the adsorbate's starts, by geometry alone: 4 s on 4 vCPUs (Intel Xeon).", "relaxations with a learned potential, and not DFT, 2 runs (123 atoms): 2 to 55 s each on one shared H100.", "anneals by molecular dynamics, and relaxations with a learned potential, and not DFT, 3 runs (123 atoms): 12 to 38 s each on one shared H100.", "search for poses with the learned potential PET-MAD-S 1.6.0 and D3 (123 atoms): 1,152 s on 16 vCPUs (Intel Xeon).", "r²SCAN+rVV10 relaxation, with the learned potential PET-MAD choosing the steps, 13 runs (109 to 123 atoms): 42 to 191 s each on 16 vCPUs (AMD EPYC, Intel Xeon).", "r²SCAN+rVV10 single point, with a search for lower electronic states, 14 runs (109 to 123 atoms): 48 to 192 s each on 16 vCPUs (AMD EPYC, Intel Xeon).", "r²SCAN+rVV10 relaxation of a molecule in the DFT code, with the learned potential PET-MAD choosing the steps (14 atoms): 24 s on 8 vCPUs (AMD EPYC).", "r²SCAN+rVV10 single point of a molecule in the DFT code, with a search for lower electronic states (14 atoms): 40 s on 8 vCPUs (AMD EPYC).", "search for the step's paths with the learned potential PET-MAD and D3(BJ) (123 atoms): 5,498 s on 16 vCPUs (AMD EPYC).", "first guesses at the step's saddles with the learned potential PET-MAD and D3(BJ) (123 atoms): 358 s on 16 vCPUs (Intel Xeon).", "searches for saddles and their ends with a learned potential, and not DFT, 3 runs (123 atoms): 15 to 443 s each on one shared H100.", "turning groups about their bonds, with no energies: 3 s on 4 vCPUs (AMD EPYC).", "checks of the proposed structures with the learned potential PET-MAD and D3(BJ) (123 atoms): 165 s on 8 vCPUs (AMD EPYC).", "r²SCAN+rVV10 search for saddles and their ends in the DFT code, with the learned potential PET-MAD choosing the steps, 2 runs (123 atoms): 1,597 to 2,198 s each on 16 vCPUs (AMD EPYC).", "rev-vdW-DF2 single point of a molecule in the DFT code, with a search for lower electronic states (14 atoms): 34 s on 8 vCPUs (AMD EPYC).", "optB88-vdW single point of a molecule in the DFT code, with a search for lower electronic states (14 atoms): 40 s on 8 vCPUs (Intel Xeon).", "HSE06-D3(BJ) single point of a molecule in the DFT code, with a search for lower electronic states (14 atoms): 36 s on 8 vCPUs (AMD EPYC).", "ωB97M-V single point of a molecule in the DFT code, with a search for lower electronic states (14 atoms): 171 s on 8 vCPUs (AMD EPYC).", "rev-vdW-DF2 single point, with a search for lower electronic states, 2 runs (109 to 123 atoms): 34 to 68 s each on 16 vCPUs (AMD EPYC).", "optB88-vdW single point, with a search for lower electronic states, 2 runs (109 to 123 atoms): 43 to 67 s each on 16 vCPUs (AMD EPYC).", "HSE06-D3(BJ) single point, with a search for lower electronic states, 2 runs (109 to 123 atoms): 16 to 20 s each on one H200.", "ωB97M-V single point, with a search for lower electronic states, 2 runs (109 to 123 atoms): 32 to 34 s each on one H200.", "rev-vdW-DF2 single points on 3 structures in the DFT code, with a search for lower electronic states, 2 runs (123 atoms): 144 to 152 s each on 16 vCPUs (AMD EPYC).", "optB88-vdW single points on 3 structures in the DFT code, with a search for lower electronic states, 2 runs (123 atoms): 141 to 178 s each on 16 vCPUs (AMD EPYC).", "HSE06-D3(BJ) single points on 3 structures in the DFT code, with a search for lower electronic states, 2 runs (123 atoms): 40 to 42 s each on one H200.", "ωB97M-V single points on 3 structures in the DFT code, with a search for lower electronic states, 2 runs (123 atoms): 92 to 98 s each on one H200.", "r²SCAN+rVV10 force constants by finite differences in the DFT code, 8 runs (109 to 123 atoms): 55 to 1,312 s each on 16 vCPUs (AMD EPYC, Intel Xeon).", "r²SCAN+rVV10 force constants by finite differences in the DFT code (14 atoms): 543 s on 8 vCPUs (AMD EPYC).", "single points of a molecule or a capped cluster in HSE06-D3(BJ), ωB97M-V, r²SCAN+rVV10, in a triple-zeta basis, in the DFT code, 5 runs (6 to 20 atoms): 4 to 13 s each on 8 vCPUs (AMD EPYC).", "CCSD(T) of a molecule or a capped cluster in a triple-zeta basis, with MP2 in a quadruple-zeta one, in the DFT code (6 atoms): 6 s on 8 vCPUs (AMD EPYC).", "CCSD(T) of a molecule or a capped cluster in a triple-zeta basis, with MP2 in a quadruple-zeta one, in the DFT code (14 atoms): 51 s on 16 vCPUs (AMD EPYC).", "CCSD(T) of a molecule or a capped cluster in a triple-zeta basis, with MP2 in a quadruple-zeta one, in the DFT code, 3 runs (20 atoms): 66 to 83 s each on 32 vCPUs (AMD EPYC)."]}